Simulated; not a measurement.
{"formula": "C6H7NO3", "space_group": "P2_1/m", "property": "Bader charges", "method": {"name": "r²SCAN+rVV10, with Bader's analysis of the density", "program": "our DFT code", "known_error": "In our tests on over 100 crystals, our DFT code's and VASP's mean charges of an element differed by 0.01 e in the median, and by about 0.3 e at most, in perchlorates, where our DFT code's match a calculation with all the electrons."}, "notes": ["Sites are numbered by element in the order of the structure's list, and are given only where an element's atoms differ by 0.05 e or more.", "A Bader charge is not an oxidation state: in a salt it's usually smaller, and in an alloy it also counts how the atoms share the space.", "Our own script averages the atoms' charges, and gives any maximum of the density on a bond between two like atoms of a non-metal or metalloid to those atoms.", "The remaining notes are on the crystal's structure and ground state.", "In a crystal of molecules, the gap in r²SCAN+rVV10 was typically 35 to 45% narrower than by G₀W₀ in our tests."], "structure": {"cell": {"a": 5.76, "b": 6.021, "c": 8.725, "beta": 92.22}, "sites": [["C", "2e", 0.0572, 0.25, 0.254], ["C", "2e", 0.1182, 0.25, 0.0924], ["C", "2e", 0.2747, 0.25, 0.8682], ["C", "2e", 0.3294, 0.25, 0.0281], ["C", "2e", 0.435, 0.25, 0.7392], ["C", "2e", 0.763, 0.25, 0.4314], ["H", "2e", 0.3362, 0.25, 0.6303], ["H", "2e", 0.4989, 0.25, 0.0852], ["H", "2e", 0.5749, 0.25, 0.4248], ["H", "4f", 0.17, 0.6019, 0.5105], ["H", "4f", 0.452, 0.6042, 0.2551], ["O", "2e", 0.2042, 0.25, 0.3578], ["O", "2e", 0.8299, 0.25, 0.273], ["O", "2e", 0.947, 0.25, 0.9832], ["N", "2e", 0.0483, 0.25, 0.8402]], "relaxed_in": "r²SCAN+rVV10", "starting_structure": "a measured one from the Crystallography Open Database"}, "values": {"mean_charges_e": {"C": 0.53, "H": 0.08, "O": -1.05, "N": -0.58}, "charges_of_unlike_sites_e": {"C1": 1.71, "C2": 0.49, "C3": 0.57, "C4": 0.02, "C5": -0.01, "C6": 0.38, "H1": 0.07, "H2": 0.14, "H3": 0.1, "H4": 0.07, "H5": 0.06, "O1": -1.23, "O2": -1.15, "O3": -0.78}, "mean_basin_volumes_Å3": {"C": 8.6, "H": 6.0, "O": 14.1, "N": 15.0}}, "ground_state": {"method": "r²SCAN+rVV10", "program": "our DFT code", "energy_above_hull_meV_per_atom": 318, "magnetic_order": "none"}, "notes_on_the_results": {"notes": ["The remaining notes are on the crystal's structure and ground state.", "Its volume ends 7% smaller than in the measured structure from which it began. The calculation leaves out thermal and zero-point expansion."]}, "run_times": {"this_property": ["Our DFT code, r²SCAN+rVV10 single point with Bader charges (34 atoms, 126 k-points): 10 s on 16 vCPUs (AMD EPYC)."]}}